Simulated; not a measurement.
{"material": "amorphous N₂₈Ti₂₈Mg₂₃Cu₂₁", "family": "amorphous metals", "design": {"base": "Ti", "second": "N", "second_percent": 28, "third": "Mg", "third_percent": 23, "fourth": "Cu", "fourth_percent": 21}, "nominal_atomic_percent": {"Cu": 21.0, "Mg": 23.0, "N": 28.0, "Ti": 28.0}, "method": "One cell of this glass, which learned potentials quenched from the melt and DFT then relaxed. One cell's values scatter about the glass's. Where there is nitrogen, springs keep its atoms from pairing while a cell is hot, so a real melt might lose that nitrogen as gas. So fast a quench leaves more disorder than a real glass has, and the composition may really crystallise or unmix. VASP then calculated the cells in r²SCAN at one k-point, without spin. A cell counts as relaxed if no force is over 0.15 eV/Å. A learned potential proposes how the ions follow a strain, and directions in which it slides are pinned. That can leave one cell's modulus a fifth too high. The moduli are Voigt's averages, an upper bound. Neighbours are counted within the mean of their solid-angle shells (but within 0.4 Å of the sum of their covalent radii for a pair with N), and their means are over the atoms. The mean bond length averages each kind of bond's median. The formation energy is from the elements' crystals and molecules, whose runs had their own cutoff and k-meshes, with no correction.", "check_against_measurements": {"summary": "Against measurements on amorphous metals, this method's mean error, and its root-mean-square error in a change, were: density 3% high and 9% (31 cases); Young's modulus 9% low and 17% (58 cases, and 2 with no value). Over amorphous materials of all sorts, they were 1% high and 2% for 50 bond lengths, and 1% high and 13% for 53 coordination numbers. No formation energy or thermal conductivity was compared. Magnetisations were compared almost only for alloys rich in Fe, Co and Ni. The spins start parallel, so a dilute alloy can keep a moment here and really be no ferromagnet, as Co₄₅Y₅₅ did, with 0.12 T.", "properties": {"density": {"bar": "missed, with an error in a change of 9%, against a bar of 5.5% and 80% for predicting no change", "least_change_taken_as_resolved": "10%"}, "Young's modulus": {"bar": "missed, with an error in a change of 17% (20% among films), against a bar of 11% and 81% for predicting no change", "least_change_taken_as_resolved": "22%"}}}, "caution": "Some of these results are doubtful; see the notes after them.", "atoms_in_the_cell": {"Cu": 21, "Mg": 23, "N": 27, "Ti": 28}, "density_g_per_cm3": 4.437, "mean_coordination": 9.758, "mean_bond_length_angstrom": 2.634, "formation_energy_ev_per_atom": -0.726, "failures": ["It gave no elastic constants. They came out unstable, which this method's noise can cause."], "structure_from_the_learned_potential": {"cubic_cell_side_angstrom": 11.161, "positions_angstrom": {"Cu": [[0.659, 2.07, 9.923], [4.773, 10.135, 5.704], [2.513, 7.891, 9.943], [2.747, 1.886, 2.089], [5.274, 1.261, 8.969], [0.849, 8.668, 4.558], [3.65, 10.833, 1.661], [4.404, 3.414, 8.459], [5.27, 4.91, 10.211], [6.03, 9.787, 0.831], [2.948, 1.509, 9.261], [10.507, 3.185, 8.054], [1.956, 9.486, 0.396], [3.981, 8.47, 1.176], [2.173, 10.039, 6.063], [3.695, 0.076, 7.499], [3.317, 8.93, 4.057], [5.835, 10.107, 7.903], [3.536, 6.183, 0.342], [2.004, 0.692, 0.161], [1.877, 3.455, 8.352]], "Mg": [[9.449, 1.496, 10.022], [8.324, 5.799, 10.153], [1.5, 7.512, 2.073], [3.441, 1.111, 4.626], [6.033, 5.693, 7.643], [7.155, 8.253, 2.629], [0.329, 4.757, 9.959], [1.396, 10.669, 2.943], [2.894, 3.518, 11.132], [4.282, 6.705, 2.906], [5.644, 1.897, 6.568], [5.929, 7.87, 5.318], [7.28, 3.367, 9.072], [1.379, 1.286, 6.979], [5.525, 10.502, 3.267], [1.211, 10.424, 9.077], [5.333, 1.548, 0.758], [5.408, 7.652, 10.214], [7.098, 11.108, 10.015], [3.804, 8.308, 7.52], [0.124, 1.966, 1.463], [6.448, 5.619, 1.404], [4.101, 10.336, 10.154]], "N": [[10.004, 8.625, 7.0], [10.679, 1.217, 5.83], [0.013, 6.519, 8.428], [6.215, 6.463, 3.526], [11.112, 2.774, 3.41], [7.649, 1.545, 0.113], [10.244, 5.848, 11.044], [0.353, 5.774, 2.617], [7.545, 4.108, 4.608], [7.456, 1.391, 5.606], [8.719, 10.908, 7.222], [9.158, 10.194, 4.526], [9.207, 7.485, 3.381], [8.849, 7.842, 9.517], [10.434, 0.046, 2.16], [2.926, 5.927, 6.985], [10.214, 8.408, 0.932], [5.967, 3.194, 2.116], [0.794, 7.093, 5.77], [8.45, 1.947, 2.808], [3.555, 5.078, 4.03], [4.856, 2.86, 4.848], [7.05, 4.415, 10.906], [9.037, 6.306, 5.764], [1.228, 4.658, 5.153], [8.111, 5.231, 8.108], [8.528, 4.944, 2.131]], "Ti": [[2.601, 6.466, 5.177], [9.988, 9.271, 2.868], [9.888, 6.371, 1.708], [10.732, 10.326, 0.43], [9.065, 8.234, 5.259], [1.366, 4.239, 3.25], [10.438, 10.45, 6.084], [9.877, 0.949, 3.859], [8.932, 1.573, 6.844], [10.819, 6.131, 4.52], [9.287, 9.618, 8.561], [8.279, 0.389, 1.516], [11.136, 3.095, 5.397], [6.791, 2.384, 3.986], [3.248, 3.943, 5.853], [8.035, 5.975, 3.954], [8.419, 8.81, 0.016], [8.646, 4.527, 6.315], [4.296, 3.493, 3.029], [9.266, 3.659, 3.415], [5.643, 4.9, 4.741], [7.528, 10.626, 5.641], [7.608, 3.243, 1.12], [9.306, 6.858, 7.79], [3.204, 5.633, 8.829], [0.849, 5.376, 7.037], [10.751, 7.499, 10.282], [0.702, 8.135, 7.361]]}}, "structure_relaxed_by_dft": {"cubic_cell_side_angstrom": 11.057, "positions_angstrom": {"Cu": [[0.756, 1.988, 9.793], [4.866, 9.889, 5.768], [2.351, 8.176, 10.291], [2.098, 1.992, 2.735], [4.741, 2.647, 8.702], [1.178, 8.592, 4.665], [3.631, 11.021, 2.149], [4.645, 4.663, 7.365], [4.986, 4.946, 9.786], [5.961, 10.064, 0.791], [3.02, 1.305, 9.303], [10.671, 2.977, 7.804], [1.96, 9.98, 0.758], [3.91, 8.604, 1.352], [2.401, 9.966, 6.175], [4.444, 0.178, 7.678], [3.474, 9.099, 3.875], [6.294, 9.172, 8.041], [3.318, 6.227, 0.382], [2.299, 1.21, 0.495], [2.124, 3.359, 8.28]], "Mg": [[9.43, 1.13, 9.447], [8.118, 5.876, 10.261], [1.371, 7.821, 1.986], [3.633, 0.856, 4.659], [6.434, 6.44, 7.593], [6.423, 7.809, 1.968], [0.142, 4.538, 9.832], [0.886, 10.767, 3.402], [2.829, 3.706, 10.973], [3.918, 6.58, 2.978], [5.892, 2.073, 6.481], [5.734, 7.645, 5.011], [7.262, 3.46, 8.99], [1.574, 1.156, 7.017], [5.937, 10.338, 3.318], [1.197, 10.361, 9.208], [5.13, 1.66, 0.522], [5.253, 7.622, 10.262], [6.647, 0.324, 9.382], [3.822, 8.442, 7.76], [10.846, 1.828, 1.294], [5.61, 5.151, 1.251], [4.025, 10.259, 10.217]], "N": [[10.03, 8.386, 7.021], [10.578, 0.863, 5.157], [0.46, 6.381, 8.551], [5.963, 6.19, 3.244], [0.19, 2.958, 2.952], [7.668, 1.736, 10.673], [10.111, 5.709, 10.978], [0.516, 6.001, 2.547], [7.55, 4.047, 4.535], [7.455, 1.171, 5.26], [9.0, 0.015, 7.423], [8.748, 9.687, 4.733], [9.242, 7.102, 3.652], [8.902, 7.704, 9.546], [10.006, 10.875, 2.263], [2.671, 4.944, 7.164], [10.084, 8.246, 1.046], [5.826, 3.095, 1.943], [1.188, 7.002, 5.827], [8.412, 1.959, 2.442], [3.512, 4.913, 4.126], [4.866, 2.696, 4.723], [6.749, 4.476, 10.745], [9.801, 5.862, 6.038], [1.069, 4.522, 4.976], [8.107, 5.262, 8.156], [8.58, 4.743, 2.021]], "Ti": [[2.96, 6.244, 5.658], [9.279, 8.961, 2.839], [9.866, 6.311, 1.693], [10.544, 10.111, 0.59], [8.793, 7.802, 5.49], [1.519, 4.487, 3.09], [10.286, 10.157, 6.027], [8.963, 0.496, 3.879], [9.08, 1.651, 6.391], [10.961, 6.313, 4.457], [9.022, 9.366, 8.41], [8.117, 0.478, 1.078], [0.326, 2.66, 4.898], [6.732, 2.335, 3.74], [3.046, 3.533, 5.585], [7.785, 5.763, 3.527], [8.219, 8.796, 11.011], [8.473, 4.531, 6.388], [4.161, 3.338, 2.964], [9.259, 3.452, 3.278], [5.57, 4.723, 4.837], [7.391, 10.437, 6.056], [7.534, 3.283, 0.939], [9.55, 6.626, 7.935], [2.522, 6.02, 8.839], [0.627, 5.177, 6.813], [10.748, 7.404, 10.314], [0.889, 8.09, 7.406]]}}, "notes_on_the_results": {"known_limit": "A later test found that the cells of amorphous N₂₈Ti₂₈Mg₂₃Cu₂₁ have partly unmixed. On average, Cu is 39% of the atoms in a cell's richer half and 7% in the other, where a random mix would give about 28% and 14%. The means over the cells may therefore depend on their size, and needn't be a uniform film's. The mean bond length averages each kind of bond's median length, by their numbers. So it isn't a true mean, and can't show a tail of long bonds."}, "run_times": ["melt and quench on the learned potential PET-MAD-S 1.6 (with VASP's single points, to correct its pressure), 6 runs (99 to 101 atoms): 8,061 to 14,189 s each on 4 vCPUs (AMD EPYC).", "r²SCAN relaxation in VASP, 6 runs (99 to 101 atoms): 975 to 8,778 s each on 16 vCPUs (AMD EPYC, Intel Xeon).", "r²SCAN elastic constants in VASP, 5 runs (99 to 101 atoms): 1,653 to 2,976 s each on 16 vCPUs (AMD EPYC, Intel Xeon).", "r²SCAN elastic constants in VASP, with no result: 1,446 s on 16 vCPUs (AMD EPYC)."]}